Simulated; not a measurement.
{"formula": "Sr2CuO2Cl2", "space_group": "I4/mmm", "property": "the electronic and static permittivities, Born charges and optical vibrations at Γ", "method": {"name": "the dielectric response, starting from the crystal as relaxed in r²SCANh", "program": "our DFT code", "run_in": "r²SCAN, with HSE06's ε∞", "as_run": ["A magnet's response isn't set up here in r²SCANh, so the crystal was relaxed again in r²SCAN. Its cell is then 0.5% larger, and its gap on the k-mesh is 0.67 eV."], "in_general": "Perturbation theory gives the electronic permittivity and, except in most magnets, the Born charges. Where it can't take the ground state's functional, another stands in. Harmonic vibrations give the ions' part. Against measurements, r²SCAN's electronic permittivity was typically 5% off (HSE06's 2%), at worst 31% high or 66% low, and the top frequency 3%. Across 120 crystals, r²SCAN's static permittivity was typically 4% off below 20, and 21% above. Our DFT code gives the electrons' response and force constants. A repeat uses VASP. Our own scripts take slopes where runs give only forces or Berry phases, impose symmetry and sum rules, find the modes, and apply Gonze and Lee's formulas.", "caveats": ["Our DFT code calculated the vibrations at Γ and the Born charges in r²SCAN, from the forces and the Berry phases with atoms moved, for the relaxed crystal, in its magnetic order and averaged over that order's domains. Perturbation theory here doesn't take that functional with spin, so the electronic permittivity is HSE06's, on the same structure. In our tests HSE06's electronic permittivity was 5% below the measured one in MnO, and 7 to 25% below PBEsol+U's in four oxides."]}, "notes": ["A magnet's response isn't set up here in r²SCANh, so the crystal was relaxed again in r²SCAN. Its cell is then 0.5% larger, and its gap on the k-mesh is 0.67 eV.", "Our DFT code calculated the vibrations at Γ and the Born charges in r²SCAN, from the forces and the Berry phases with atoms moved, for the relaxed crystal, in its magnetic order and averaged over that order's domains. Perturbation theory here doesn't take that functional with spin, so the electronic permittivity is HSE06's, on the same structure. In our tests HSE06's electronic permittivity was 5% below the measured one in MnO, and 7 to 25% below PBEsol+U's in four oxides."], "values": {"electronic_permittivity": "3.74 (in HSE06, on the structure from r²SCAN)", "static_permittivity": 9.6, "refractive_index": "1.934 (in HSE06, on the structure from r²SCAN)", "birefringence": "0.141 (in HSE06, on the structure from r²SCAN)", "lowest_optical_vibration_at_Γ_in_cm⁻¹": "96 (in r²SCAN)", "highest_vibration_at_Γ_without_the_longitudinal_shift_in_cm⁻¹": "510 (in r²SCAN)", "highest_vibration_at_Γ_with_the_longitudinal_shift_in_cm⁻¹": 574}, "structure": {"cell": {"a": 3.956, "c": 15.748}, "sites": [["Sr", "4e", 0, 0, 0.3935], ["Cu", "2a", 0, 0, 0], ["O", "4c", 0, 0.5, 0], ["Cl", "4e", 0, 0, 0.1821]], "relaxed_in": "r²SCANh", "starting_structure": "a measured one from the Crystallography Open Database"}, "notes_on_the_results": {"notes": ["Electronic permittivity ε∞, with the ions held: 3.92 in the plane of a and b and 3.38 along c, with a mean of 3.74. Well below the gap and above the vibrations, the mean gives a refractive index of 1.934, and the birefringence is 0.141, with the lower index for a field along c.", "Born charges in e, as means over directions: Sr +2.46, Cu +2.02 (principal values +1.00, +2.54 and +2.54), O −2.18 (principal values −3.12, −1.86 and −1.55), Cl −1.29.", "Static permittivity, with the ions free and the cell held: 9.35 in the plane of a and b and 10.1 along c, with a mean of 9.59. Of the 5.85 that the ions add to the mean, 1.89 comes from the vibration at 136 cm⁻¹ (kinetic energy 63% Cl and 36% Sr), 1.85 from that at 171 cm⁻¹ (48% Sr, 25% Cu and 20% Cl) and 1.01 from that at 336 cm⁻¹ (84% O and 15% Cu). The polar vibrations' mean frequency, weighted by what each adds and taken over inverse squares, is 173 cm⁻¹.", "Optical vibrations at Γ, without the longitudinal shift, in cm⁻¹: 96 (×2), 136*, 136* (×2), 148*, 160, 171* (×2), 179 (×2), 223, 245, 336* (×2), 364*, 510* (×2). Those marked * are infrared-active. The lowest one's kinetic energy is 82% Sr and 18% Cl, and the highest one's 90% O. With the field that a long polar wave brings, the highest frequency in any direction is 574 cm⁻¹, and that vibration's kinetic energy is 85% O and 12% Cu.", "For comparison, the crystal was relaxed again and calculated wholly in PBEsol, with a U of 7 eV on Cu. Its volume there is 2.6% smaller. That gives a mean electronic permittivity of 5.16 and a static one of 11.5, with the lowest vibration at 94 cm⁻¹."]}, "run_times": {"this_calculation": ["Our DFT code, r²SCAN single point (14 atoms, 36 k-points, spin-polarised): 8 s on 4 vCPUs (AMD EPYC).", "Our DFT code, r²SCAN single point, 2 runs (14 atoms, spin-polarised): 8 s (192 k-points) and 8 s (200 k-points) on 16 vCPUs (AMD EPYC).", "Our DFT code, r²SCAN relaxation (14 atoms, 72 k-points, spin-polarised, 5 steps): 8 s on 16 vCPUs (AMD EPYC).", "Our DFT code, r²SCAN single point with band energies, 3 runs (14 atoms, 200 k-points, spin-polarised): from 10 s (bands at 34 k-points) to 20 s (bands at 106 k-points) on 16 vCPUs (AMD EPYC), summing to 41 s.", "Our DFT code, r²SCAN finite-difference Γ-point phonons with their ground state (14 atoms, 120 k-points, spin-polarised): 6.7 min on 16 vCPUs (AMD EPYC).", "Our DFT code, r²SCAN single point with Berry-phase polarisation, 11 runs (14 atoms, 7×7×7 k-mesh, spin-polarised): 73 s to 4.5 min each on 16 vCPUs, summing to 24 min.", "Our DFT code, HSE06 single point (14 atoms, 36 k-points, spin-polarised): 18 s on 16 vCPUs (AMD EPYC).", "Our DFT code, HSE06 DFPT permittivity and Born charges with their ground state (14 atoms, 36 k-points, spin-polarised): 5.9 min on 32 vCPUs (AMD EPYC).", "Our DFT code, PBEsol+U single point, 6 runs (14 atoms, spin-polarised): from 4 s (24 k-points, light settings) to 13 s (192 k-points) on 4 vCPUs (AMD EPYC), summing to 48 s.", "Our DFT code, PBEsol+U search for the lowest filling of the orbitals, 2 runs (14 atoms, 15 k-points, spin-polarised, light settings): 4 to 5 s each on 4 vCPUs (AMD EPYC).", "Our DFT code, PBEsol+U relaxation (14 atoms, 72 k-points, spin-polarised, 5 steps): 6 s on 16 vCPUs (AMD EPYC).", "Our DFT code, PBEsol+U single point with band energies, 3 runs (14 atoms, 200 k-points, spin-polarised): from 7 s (bands at 44 k-points) to 17 s (bands at 106 k-points) on 16 vCPUs, summing to 32 s.", "Our DFT code, PBEsol+U DFPT Γ-point phonons, permittivity and Born charges with their ground state (14 atoms, 75 k-points, 672-point k-mesh for the field's response in a reduced basis, spin-polarised): 5.8 min on 16 vCPUs (AMD EPYC).", "Together these used 14 vCPU-hours."]}}